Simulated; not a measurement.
{"material": "amorphous B₀.₆Hf₀.₄O₁.₇ on GaN", "family": "amorphous insulators on GaN and silicon carbide", "design": {"channel": "GaN", "host": "B", "guest": "Hf", "share": 0.4, "nitrogen": 0}, "what": "one periodic stack of amorphous B₀.₆Hf₀.₄O₁.₇ and GaN(0001), with two interfaces", "formula": "Ga120Hf17B26H18N120O82", "method": "Quenched from the melt with the learned potential PET-MAD, and partly relaxed in r²SCAN with the channel's inner planes held. The barriers use this stack's line-up, HSE06 edges for the channel, and dielectric-dependent PBE0 edges for the vibrating glass. The channel is two mirrored halves, whose backs are capped with hydrogen and face each other across a gap.", "check_against_measurements": {"summary": "Barriers for holes were compared with 18 photoemission values from three groups, mostly of simple oxides on GaN. A change of insulator within one group's values was 0.63 eV off, against 1.03 eV for predicting no change, but among the metal oxides alone it was hardly better than predicting no change. Barriers for electrons failed the same check (1.6 eV off, no better than no change), and oxynitrides, the interface's own dipole and the other properties are unchecked.", "properties": {"barrier for holes": {"bar": "missed, with an error in a change of 0.63 eV, where 0.5 was allowed and predicting no change gives 1.03", "least_change_taken_as_resolved": "0.65 eV"}}, "failed": {"barrier for electrons": "an error in a change of 1.63 eV, against a bar of 0.50 and 1.60 for predicting no change"}}, "known_limit": "Against 12 measured cases on GaN and SiC, ten of this method's conduction edges were within about 0.8 eV, as often high as low. MgO's was about 3 eV too low, and that of an oxide of Al and Ti 1.5 eV too high. So a change in the barrier for electrons between insulators was no better than predicting none.", "caveats": ["By our own rule, a cell is partly crystallised if its cations' strongest Bragg peak is over half a perfect crystal's. Glassy ones have 0.15 to 0.4 of it, and some lie between.", "The hybrid's gaps of these glasses can miss those of real films by about 2 eV either way. Silica's is 9.9 eV against a measured 8.9 (Afanas'ev and Stesmans, 2000), and MgO's barriers on GaN are 2.3 eV for holes and 0.1 for electrons, against a measured 1.2 and 2.8 (Supardan and colleagues, 2019)."], "quench_ps": 14.1, "partly_crystallised": false, "strongest_bragg_peak_of_the_cations": 0.162, "barriers_ev": {"electrons": 3.262, "holes": 1.471}, "r2scan_gap_at_one_k_point_ev": 2.411, "largest_force_left_ev_angstrom": 0.146, "structure_from_learned_potential": {"lattice_angstrom": [[9.567, 5.524, 0.0], [-9.567, 5.524, 0.0], [0.0, 0.0, 45.759]], "sites_fractional": [["Ga", 0.9915, 0.4951, 0.6141], ["Ga", 0.1653, 0.8357, 0.6141], ["Ga", 0.0014, 0.0011, 0.6133], ["Ga", 0.1704, 0.3318, 0.6132], ["Ga", 0.3316, 0.6601, 0.6127], ["Ga", 0.3349, 0.1616, 0.6065], ["Ga", 0.4984, 0.4959, 0.6152], ["Ga", 0.6683, 0.8288, 0.6133], ["Ga", 0.5019, 0.0079, 0.6121], ["Ga", 0.6691, 0.3297, 0.6112], ["Ga", 0.8286, 0.6664, 0.6113], ["Ga", 0.8333, 0.1627, 0.6147], ["N", 0.1629, 0.6642, 0.601], ["N", 0.3313, 0.9948, 0.5969], ["N", 0.1699, 0.1661, 0.5982], ["N", 0.3337, 0.4962, 0.5985], ["N", 0.4989, 0.8345, 0.6017], ["N", 0.5019, 0.3305, 0.5993], ["N", 0.6586, 0.6591, 0.5978], ["N", 0.8334, 0.9983, 0.5992], ["N", 0.6723, 0.1666, 0.5979], ["N", 0.8306, 0.4999, 0.5983], ["N", 0.9998, 0.8343, 0.5994], ["N", 0.0014, 0.3318, 0.6006], ["Ga", 0.1658, 0.6662, 0.5573], ["Ga", 0.3328, 0.998, 0.555], ["Ga", 0.1658, 0.1666, 0.5555], ["Ga", 0.3337, 0.4991, 0.5564], ["Ga", 0.5003, 0.8334, 0.5572], ["Ga", 0.5016, 0.335, 0.5559], ["Ga", 0.6652, 0.6654, 0.5561], ["Ga", 0.8331, 0.0, 0.5568], ["Ga", 0.6681, 0.1667, 0.5559], ["Ga", 0.8335, 0.5004, 0.556], ["Ga", 0.0004, 0.834, 0.5566], ["Ga", 0.9997, 0.3329, 0.5573], ["N", 0.0, 0.5, 0.5424], ["N", 0.1667, 0.8333, 0.5424], ["N", 0.0, 0.0, 0.5424], ["N", 0.1667, 0.3333, 0.5424], ["N", 0.3333, 0.6667, 0.5424], ["N", 0.3333, 0.1667, 0.5424], ["N", 0.5, 0.5, 0.5424], ["N", 0.6667, 0.8333, 0.5424], ["N", 0.5, 0.0, 0.5424], ["N", 0.6667, 0.3333, 0.5424], ["N", 0.8333, 0.6667, 0.5424], ["N", 0.8333, 0.1667, 0.5424], ["Ga", 0.0, 0.5, 0.4996], ["Ga", 0.1667, 0.8333, 0.4996], ["Ga", 0.0, 0.0, 0.4996], ["Ga", 0.1667, 0.3333, 0.4996], ["Ga", 0.3333, 0.6667, 0.4996], ["Ga", 0.3333, 0.1667, 0.4996], ["Ga", 0.5, 0.5, 0.4996], ["Ga", 0.6667, 0.8333, 0.4996], ["Ga", 0.5, 0.0, 0.4996], ["Ga", 0.6667, 0.3333, 0.4996], ["Ga", 0.8333, 0.6667, 0.4996], ["Ga", 0.8333, 0.1667, 0.4996], ["N", 0.1667, 0.6667, 0.4857], ["N", 0.3333, 1.0, 0.4857], ["N", 0.1667, 0.1667, 0.4857], ["N", 0.3333, 0.5, 0.4857], ["N", 0.5, 0.8333, 0.4857], ["N", 0.5, 0.3333, 0.4857], ["N", 0.6667, 0.6667, 0.4857], ["N", 0.8333, 1.0, 0.4857], ["N", 0.6667, 0.1667, 0.4857], ["N", 0.8333, 0.5, 0.4857], ["N", 0.0, 0.8333, 0.4857], ["N", 1.0, 0.3333, 0.4857], ["Ga", 0.1667, 0.6667, 0.4429], ["Ga", 0.3333, 1.0, 0.4429], ["Ga", 0.1667, 0.1667, 0.4429], ["Ga", 0.3333, 0.5, 0.4429], ["Ga", 0.5, 0.8333, 0.4429], ["Ga", 0.5, 0.3333, 0.4429], ["Ga", 0.6667, 0.6667, 0.4429], ["Ga", 0.8333, 1.0, 0.4429], ["Ga", 0.6667, 0.1667, 0.4429], ["Ga", 0.8333, 0.5, 0.4429], ["Ga", 0.0, 0.8333, 0.4429], ["Ga", 1.0, 0.3333, 0.4429], ["N", 0.0, 0.5, 0.4289], ["N", 0.1667, 0.8333, 0.4289], ["N", 0.0, 0.0, 0.4289], ["N", 0.1667, 0.3333, 0.4289], ["N", 0.3333, 0.6667, 0.4289], ["N", 0.3333, 0.1667, 0.4289], ["N", 0.5, 0.5, 0.4289], ["N", 0.6667, 0.8333, 0.4289], ["N", 0.5, 0.0, 0.4289], ["N", 0.6667, 0.3333, 0.4289], ["N", 0.8333, 0.6667, 0.4289], ["N", 0.8333, 0.1667, 0.4289], ["Ga", 0.0, 0.5, 0.3861], ["Ga", 0.1667, 0.8333, 0.3861], ["Ga", 0.0, 0.0, 0.3861], ["Ga", 0.1667, 0.3333, 0.3861], ["Ga", 0.3333, 0.6667, 0.3861], ["Ga", 0.3333, 0.1667, 0.3861], ["Ga", 0.5, 0.5, 0.3861], ["Ga", 0.6667, 0.8333, 0.3861], ["Ga", 0.5, 0.0, 0.3861], ["Ga", 0.6667, 0.3333, 0.3861], ["Ga", 0.8333, 0.6667, 0.3861], ["Ga", 0.8333, 0.1667, 0.3861], ["N", 0.1667, 0.6667, 0.3721], ["N", 0.3333, 1.0, 0.3721], ["N", 0.1667, 0.1667, 0.3721], ["N", 0.3333, 0.5, 0.3721], ["N", 0.5, 0.8333, 0.3721], ["N", 0.5, 0.3333, 0.3721], ["N", 0.6667, 0.6667, 0.3721], ["N", 0.8333, 1.0, 0.3721], ["N", 0.6667, 0.1667, 0.3721], ["N", 0.8333, 0.5, 0.3721], ["N", 0.0, 0.8333, 0.3721], ["N", 1.0, 0.3333, 0.3721], ["H", 0.3333, 1.0, 0.3499], ["H", 0.1667, 0.1667, 0.3499], ["H", 0.3333, 0.5, 0.3499], ["H", 0.5, 0.8333, 0.3499], ["H", 0.6667, 0.6667, 0.3499], ["H", 0.6667, 0.1667, 0.3499], ["H", 0.8333, 0.5, 0.3499], ["H", 0.0, 0.8333, 0.3499], ["H", 1.0, 0.3333, 0.3499], ["Ga", 0.9987, 0.5032, 0.0016], ["Ga", 0.1656, 0.8288, 0.0026], ["Ga", 0.9969, 0.994, 0.0011], ["Ga", 0.1648, 0.3341, 0.9996], ["Ga", 0.3331, 0.6639, 0.9985], ["Ga", 0.3298, 0.164, 0.9991], ["Ga", 0.4965, 0.5012, 0.0011], ["Ga", 0.667, 0.8282, 0.0004], ["Ga", 0.5003, 0.9943, 0.9993], ["Ga", 0.6629, 0.324, 0.0008], ["Ga", 0.8228, 0.6535, 0.0026], ["Ga", 0.8425, 0.1701, 0.9996], ["N", 0.1702, 0.6645, 0.0152], ["N", 0.3338, 0.999, 0.0136], ["N", 0.1633, 0.1652, 0.0134], ["N", 0.33, 0.4983, 0.014], ["N", 0.5001, 0.8283, 0.0134], ["N", 0.4974, 0.3316, 0.0134], ["N", 0.662, 0.6626, 0.0162], ["N", 0.8321, 0.9986, 0.0137], ["N", 0.6688, 0.1606, 0.0133], ["N", 0.826, 0.4906, 0.0153], ["N", 0.9942, 0.824, 0.0142], ["N", 0.0017, 0.3377, 0.0149], ["Ga", 0.1678, 0.6659, 0.0572], ["Ga", 0.3342, 0.0006, 0.0565], ["Ga", 0.1667, 0.1672, 0.0563], ["Ga", 0.3327, 0.5002, 0.0566], ["Ga", 0.4998, 0.8323, 0.0562], ["Ga", 0.4997, 0.3333, 0.0564], ["Ga", 0.6657, 0.6663, 0.0578], ["Ga", 0.8329, 0.0001, 0.0565], ["Ga", 0.6673, 0.1656, 0.0563], ["Ga", 0.8323, 0.4985, 0.0575], ["Ga", 0.9992, 0.8322, 0.0571], ["Ga", 0.0004, 0.3339, 0.057], ["N", 0.0, 0.5, 0.0707], ["N", 0.1667, 0.8333, 0.0707], ["N", 0.0, 0.0, 0.0707], ["N", 0.1667, 0.3333, 0.0707], ["N", 0.3333, 0.6667, 0.0707], ["N", 0.3333, 0.1667, 0.0707], ["N", 0.5, 0.5, 0.0707], ["N", 0.6667, 0.8333, 0.0707], ["N", 0.5, 0.0, 0.0707], ["N", 0.6667, 0.3333, 0.0707], ["N", 0.8333, 0.6667, 0.0707], ["N", 0.8333, 0.1667, 0.0707], ["Ga", 0.0, 0.5, 0.1135], ["Ga", 0.1667, 0.8333, 0.1135], ["Ga", 0.0, 0.0, 0.1135], ["Ga", 0.1667, 0.3333, 0.1135], ["Ga", 0.3333, 0.6667, 0.1135], ["Ga", 0.3333, 0.1667, 0.1135], ["Ga", 0.5, 0.5, 0.1135], ["Ga", 0.6667, 0.8333, 0.1135], ["Ga", 0.5, 0.0, 0.1135], ["Ga", 0.6667, 0.3333, 0.1135], ["Ga", 0.8333, 0.6667, 0.1135], ["Ga", 0.8333, 0.1667, 0.1135], ["N", 0.1667, 0.6667, 0.1275], ["N", 0.3333, 1.0, 0.1275], ["N", 0.1667, 0.1667, 0.1275], ["N", 0.3333, 0.5, 0.1275], ["N", 0.5, 0.8333, 0.1275], ["N", 0.5, 0.3333, 0.1275], ["N", 0.6667, 0.6667, 0.1275], ["N", 0.8333, 1.0, 0.1275], ["N", 0.6667, 0.1667, 0.1275], ["N", 0.8333, 0.5, 0.1275], ["N", 0.0, 0.8333, 0.1275], ["N", 1.0, 0.3333, 0.1275], ["Ga", 0.1667, 0.6667, 0.1703], ["Ga", 0.3333, 1.0, 0.1703], ["Ga", 0.1667, 0.1667, 0.1703], ["Ga", 0.3333, 0.5, 0.1703], ["Ga", 0.5, 0.8333, 0.1703], ["Ga", 0.5, 0.3333, 0.1703], ["Ga", 0.6667, 0.6667, 0.1703], ["Ga", 0.8333, 1.0, 0.1703], ["Ga", 0.6667, 0.1667, 0.1703], ["Ga", 0.8333, 0.5, 0.1703], ["Ga", 0.0, 0.8333, 0.1703], ["Ga", 1.0, 0.3333, 0.1703], ["N", 0.0, 0.5, 0.1843], ["N", 0.1667, 0.8333, 0.1843], ["N", 0.0, 0.0, 0.1843], ["N", 0.1667, 0.3333, 0.1843], ["N", 0.3333, 0.6667, 0.1843], ["N", 0.3333, 0.1667, 0.1843], ["N", 0.5, 0.5, 0.1843], ["N", 0.6667, 0.8333, 0.1843], ["N", 0.5, 0.0, 0.1843], ["N", 0.6667, 0.3333, 0.1843], ["N", 0.8333, 0.6667, 0.1843], ["N", 0.8333, 0.1667, 0.1843], ["Ga", 0.0, 0.5, 0.227], ["Ga", 0.1667, 0.8333, 0.227], ["Ga", 0.0, 0.0, 0.227], ["Ga", 0.1667, 0.3333, 0.227], ["Ga", 0.3333, 0.6667, 0.227], ["Ga", 0.3333, 0.1667, 0.227], ["Ga", 0.5, 0.5, 0.227], ["Ga", 0.6667, 0.8333, 0.227], ["Ga", 0.5, 0.0, 0.227], ["Ga", 0.6667, 0.3333, 0.227], ["Ga", 0.8333, 0.6667, 0.227], ["Ga", 0.8333, 0.1667, 0.227], ["N", 0.1667, 0.6667, 0.241], ["N", 0.3333, 1.0, 0.241], ["N", 0.1667, 0.1667, 0.241], ["N", 0.3333, 0.5, 0.241], ["N", 0.5, 0.8333, 0.241], ["N", 0.5, 0.3333, 0.241], ["N", 0.6667, 0.6667, 0.241], ["N", 0.8333, 1.0, 0.241], ["N", 0.6667, 0.1667, 0.241], ["N", 0.8333, 0.5, 0.241], ["N", 0.0, 0.8333, 0.241], ["N", 1.0, 0.3333, 0.241], ["H", 0.3333, 1.0, 0.2633], ["H", 0.1667, 0.1667, 0.2633], ["H", 0.3333, 0.5, 0.2633], ["H", 0.5, 0.8333, 0.2633], ["H", 0.6667, 0.6667, 0.2633], ["H", 0.6667, 0.1667, 0.2633], ["H", 0.8333, 0.5, 0.2633], ["H", 0.0, 0.8333, 0.2633], ["H", 1.0, 0.3333, 0.2633], ["O", 0.0958, 0.7293, 0.8456], ["O", 0.8561, 0.7929, 0.9279], ["O", 0.223, 0.0546, 0.7147], ["O", 0.1632, 0.3028, 0.6539], ["Hf", 0.5995, 0.1322, 0.9279], ["O", 0.7347, 0.5678, 0.8519], ["Hf", 0.3474, 0.4571, 0.6849], ["B", 0.2258, 0.8258, 0.6708], ["O", 0.9265, 0.4597, 0.6524], ["O", 0.4784, 0.5054, 0.9601], ["O", 0.7532, 0.6159, 0.9632], ["O", 0.4897, 0.0874, 0.6467], ["O", 0.5424, 0.6286, 0.8995], ["O", 0.0219, 0.8187, 0.7922], ["Hf", 0.4402, 0.5716, 0.8545], ["O", 0.3522, 0.1069, 0.7655], ["B", 0.8603, 0.185, 0.6811], ["Hf", 0.8431, 0.6546, 0.7165], ["O", 0.7482, 0.5191, 0.7491], ["O", 0.3177, 0.6002, 0.6521], ["O", 0.3844, 0.0111, 0.9167], ["O", 0.4066, 0.7213, 0.7396], ["O", 0.0258, 0.2715, 0.7528], ["B", 0.7791, 0.0307, 0.895], ["Hf", 0.2928, 0.1282, 0.9183], ["O", 0.535, 0.4911, 0.7701], ["O", 0.9828, 0.0878, 0.8341], ["Hf", 0.7465, 0.7145, 0.8838], ["B", 0.9844, 0.3695, 0.7556], ["Hf", 0.387, 0.0324, 0.7242], ["O", 0.1863, 0.9659, 0.8633], ["O", 0.6848, 0.803, 0.6516], ["O", 0.8008, 0.4666, 0.6949], ["B", 0.2279, 0.6115, 0.6708], ["O", 0.4889, 0.5992, 0.7114], ["O", 0.3414, 0.6691, 0.9572], ["B", 0.5575, 0.5691, 0.7946], ["O", 0.6563, 0.006, 0.907], ["O", 0.8088, 0.2303, 0.7029], ["B", 0.1975, 0.1608, 0.7225], ["Hf", 0.7103, 0.3012, 0.7277], ["O", 0.8974, 0.2096, 0.9607], ["O", 0.2829, 0.4438, 0.8844], ["O", 0.6872, 0.6906, 0.8003], ["O", 0.5255, 0.2558, 0.9082], ["O", 0.8815, 0.4964, 0.8115], ["O", 0.5017, 0.9772, 0.9594], ["O", 0.2132, 0.5493, 0.6971], ["B", 0.6983, 0.791, 0.8206], ["O", 0.6364, 0.7465, 0.8481], ["O", 0.6982, 0.8047, 0.9616], ["O", 0.1643, 0.6851, 0.6633], ["O", 0.6803, 0.2709, 0.8479], ["Hf", 0.0968, 0.902, 0.7552], ["O", 0.7994, 0.1505, 0.654], ["B", 0.0729, 0.6626, 0.9489], ["O", 0.5412, 0.3383, 0.7332], ["Hf", 0.9253, 0.6822, 0.8246], ["Hf", 0.3159, 0.8153, 0.9309], ["O", 0.8895, 0.1656, 0.8901], ["O", 0.8147, 0.674, 0.6506], ["O", 0.1135, 0.6754, 0.9209], ["Hf", 0.365, 0.5378, 0.9262], ["O", 0.7661, 0.7463, 0.6935], ["O", 0.3232, 0.1648, 0.9594], ["O", 0.1548, 0.363, 0.9594], ["B", 0.9814, 0.135, 0.7483], ["O", 0.3353, 0.6716, 0.8497], ["Hf", 0.6289, 0.3809, 0.8713], ["O", 0.6765, 0.3206, 0.654], ["O", 0.7663, 0.9253, 0.8126], ["O", 0.164, 0.7981, 0.9627], ["O", 0.9147, 0.8164, 0.8567], ["O", 0.2566, 0.2867, 0.7105], ["O", 0.9792, 0.1782, 0.6875], ["O", 0.9842, 0.5478, 0.9637], ["O", 0.264, 0.8631, 0.7515], ["O", 0.8353, 0.1652, 0.8134], ["O", 0.0783, 0.9802, 0.9144], ["B", 0.7903, 0.8829, 0.7436], ["O", 0.0802, 0.5073, 0.7526], ["B", 0.753, 0.7424, 0.664], ["Hf", 0.7621, 0.2951, 0.8085], ["O", 0.0911, 0.1034, 0.7446], ["B", 0.6014, 0.449, 0.7513], ["B", 0.3248, 0.3397, 0.8854], ["O", 0.2168, 0.1986, 0.8834], ["B", 0.1862, 0.844, 0.8609], ["O", 0.0418, 0.7352, 0.7258], ["B", 0.9792, 0.9197, 0.9355], ["B", 0.489, 0.1587, 0.7719], ["B", 0.0549, 0.1724, 0.664], ["B", 0.5711, 0.1857, 0.6658], ["O", 0.7787, 0.2887, 0.9084], ["O", 0.4504, 0.5316, 0.8132], ["O", 0.3778, 0.3541, 0.9173], ["O", 0.017, 0.356, 0.9204], ["Hf", 0.2138, 0.6796, 0.732], ["O", 0.4657, 0.4534, 0.6538], ["O", 0.6495, 0.8009, 0.7407], ["O", 0.9966, 0.9741, 0.9619], ["O", 0.4423, 0.3791, 0.8647], ["O", 0.5482, 0.1695, 0.6949], ["O", 0.8447, 0.3261, 0.7615], ["Hf", 0.5846, 0.4236, 0.9384], ["B", 0.7616, 0.7371, 0.9521], ["B", 0.5166, 0.7067, 0.7303], ["O", 0.7124, 0.5269, 0.9061], ["O", 0.5732, 0.246, 0.7925], ["B", 0.0206, 0.3082, 0.9478], ["O", 0.2015, 0.9045, 0.6522], ["O", 0.819, 0.9347, 0.8878], ["B", 0.3215, 0.7279, 0.8742], ["O", 0.3045, 0.8604, 0.6961], ["O", 0.0215, 0.0493, 0.6518], ["O", 0.8472, 0.0267, 0.748], ["O", 0.3553, 0.6984, 0.9019], ["O", 0.5614, 0.1189, 0.7503], ["B", 0.8102, 0.4214, 0.6672], ["Hf", 0.0344, 0.0201, 0.8686], ["B", 0.8626, 0.0634, 0.8206], ["O", 0.6381, 0.2983, 0.9602], ["O", 0.289, 0.8316, 0.8767], ["O", 0.8813, 0.83, 0.7435], ["B", 0.8926, 0.2754, 0.9056]]}, "structure_after_r2scan": {"lattice_angstrom": [[9.567, 5.524, 0.0], [-9.567, 5.524, 0.0], [0.0, 0.0, 45.759]], "sites_fractional": [["Ga", 0.9919, 0.4963, 0.6139], ["Ga", 0.1658, 0.8372, 0.6143], ["Ga", 0.0023, 0.0029, 0.6136], ["Ga", 0.1707, 0.3328, 0.6133], ["Ga", 0.3318, 0.6615, 0.6124], ["Ga", 0.3361, 0.1616, 0.6081], ["Ga", 0.4983, 0.4968, 0.615], ["Ga", 0.6681, 0.8301, 0.613], ["Ga", 0.5024, 0.0101, 0.6121], ["Ga", 0.6694, 0.3312, 0.6112], ["Ga", 0.8287, 0.668, 0.6117], ["Ga", 0.8338, 0.1638, 0.6147], ["N", 0.1631, 0.6655, 0.6008], ["N", 0.3316, 0.9954, 0.5969], ["N", 0.1717, 0.1674, 0.5985], ["N", 0.3338, 0.4974, 0.5985], ["N", 0.499, 0.8362, 0.6015], ["N", 0.5019, 0.3312, 0.5994], ["N", 0.659, 0.6605, 0.5978], ["N", 0.8339, 0.9995, 0.5991], ["N", 0.6732, 0.1683, 0.5978], ["N", 0.8308, 0.5015, 0.5983], ["N", 0.0001, 0.8356, 0.5995], ["N", 0.0016, 0.3328, 0.6004], ["Ga", 0.1657, 0.6665, 0.5573], ["Ga", 0.3328, 0.9984, 0.5552], ["Ga", 0.1664, 0.1668, 0.5559], ["Ga", 0.3337, 0.4992, 0.5564], ["Ga", 0.5003, 0.8339, 0.5573], ["Ga", 0.5011, 0.3347, 0.5562], ["Ga", 0.6652, 0.6654, 0.5562], ["Ga", 0.8334, 0.0003, 0.5568], ["Ga", 0.6683, 0.1669, 0.5559], ["Ga", 0.8334, 0.5007, 0.5561], ["Ga", 0.0003, 0.8342, 0.5568], ["Ga", 0.9998, 0.3331, 0.5573], ["N", 0.0, 0.5, 0.5424], ["N", 0.1667, 0.8333, 0.5424], ["N", 0.0, 0.0, 0.5424], ["N", 0.1667, 0.3333, 0.5424], ["N", 0.3333, 0.6667, 0.5424], ["N", 0.3333, 0.1667, 0.5424], ["N", 0.5, 0.5, 0.5424], ["N", 0.6667, 0.8333, 0.5424], ["N", 0.5, 0.0, 0.5424], ["N", 0.6667, 0.3333, 0.5424], ["N", 0.8333, 0.6667, 0.5424], ["N", 0.8333, 0.1667, 0.5424], ["Ga", 0.0, 0.5, 0.4996], ["Ga", 0.1667, 0.8333, 0.4996], ["Ga", 0.0, 0.0, 0.4996], ["Ga", 0.1667, 0.3333, 0.4996], ["Ga", 0.3333, 0.6667, 0.4996], ["Ga", 0.3333, 0.1667, 0.4996], ["Ga", 0.5, 0.5, 0.4996], ["Ga", 0.6667, 0.8333, 0.4996], ["Ga", 0.5, 0.0, 0.4996], ["Ga", 0.6667, 0.3333, 0.4996], ["Ga", 0.8333, 0.6667, 0.4996], ["Ga", 0.8333, 0.1667, 0.4996], ["N", 0.1667, 0.6667, 0.4857], ["N", 0.3333, 1.0, 0.4857], ["N", 0.1667, 0.1667, 0.4857], ["N", 0.3333, 0.5, 0.4857], ["N", 0.5, 0.8333, 0.4857], ["N", 0.5, 0.3333, 0.4857], ["N", 0.6667, 0.6667, 0.4857], ["N", 0.8333, 1.0, 0.4857], ["N", 0.6667, 0.1667, 0.4857], ["N", 0.8333, 0.5, 0.4857], ["N", 0.0, 0.8333, 0.4857], ["N", 1.0, 0.3333, 0.4857], ["Ga", 0.1667, 0.6667, 0.4429], ["Ga", 0.3333, 1.0, 0.4429], ["Ga", 0.1667, 0.1667, 0.4429], ["Ga", 0.3333, 0.5, 0.4429], ["Ga", 0.5, 0.8333, 0.4429], ["Ga", 0.5, 0.3333, 0.4429], ["Ga", 0.6667, 0.6667, 0.4429], ["Ga", 0.8333, 1.0, 0.4429], ["Ga", 0.6667, 0.1667, 0.4429], ["Ga", 0.8333, 0.5, 0.4429], ["Ga", 0.0, 0.8333, 0.4429], ["Ga", 1.0, 0.3333, 0.4429], ["N", 0.0, 0.5, 0.4289], ["N", 0.1667, 0.8333, 0.4289], ["N", 0.0, 0.0, 0.4289], ["N", 0.1667, 0.3333, 0.4289], ["N", 0.3333, 0.6667, 0.4289], ["N", 0.3333, 0.1667, 0.4289], ["N", 0.5, 0.5, 0.4289], ["N", 0.6667, 0.8333, 0.4289], ["N", 0.5, 0.0, 0.4289], ["N", 0.6667, 0.3333, 0.4289], ["N", 0.8333, 0.6667, 0.4289], ["N", 0.8333, 0.1667, 0.4289], ["Ga", 0.0, 0.5, 0.3861], ["Ga", 0.1667, 0.8333, 0.3861], ["Ga", 0.0, 0.0, 0.3861], ["Ga", 0.1667, 0.3333, 0.3861], ["Ga", 0.3333, 0.6667, 0.3861], ["Ga", 0.3333, 0.1667, 0.3861], ["Ga", 0.5, 0.5, 0.3861], ["Ga", 0.6667, 0.8333, 0.3861], ["Ga", 0.5, 0.0, 0.3861], ["Ga", 0.6667, 0.3333, 0.3861], ["Ga", 0.8333, 0.6667, 0.3861], ["Ga", 0.8333, 0.1667, 0.3861], ["N", 0.1667, 0.6667, 0.3721], ["N", 0.3333, 1.0, 0.3721], ["N", 0.1667, 0.1667, 0.3721], ["N", 0.3333, 0.5, 0.3721], ["N", 0.5, 0.8333, 0.3721], ["N", 0.5, 0.3333, 0.3721], ["N", 0.6667, 0.6667, 0.3721], ["N", 0.8333, 1.0, 0.3721], ["N", 0.6667, 0.1667, 0.3721], ["N", 0.8333, 0.5, 0.3721], ["N", 0.0, 0.8333, 0.3721], ["N", 1.0, 0.3333, 0.3721], ["H", 0.3333, 1.0, 0.3499], ["H", 0.1667, 0.1667, 0.3499], ["H", 0.3333, 0.5, 0.3499], ["H", 0.5, 0.8333, 0.3499], ["H", 0.6667, 0.6667, 0.3499], ["H", 0.6667, 0.1667, 0.3499], ["H", 0.8333, 0.5, 0.3499], ["H", 0.0, 0.8333, 0.3499], ["H", 1.0, 0.3333, 0.3499], ["Ga", 0.0017, 0.5081, 0.001], ["Ga", 0.1682, 0.8332, 0.0025], ["Ga", 0.0007, 0.0001, 0.0005], ["Ga", 0.1613, 0.3343, 0.9997], ["Ga", 0.3359, 0.6674, 0.9983], ["Ga", 0.3329, 0.1697, 0.9993], ["Ga", 0.4984, 0.5052, 0.0012], ["Ga", 0.6709, 0.8332, 0.0002], ["Ga", 0.5028, 0.9985, 0.9997], ["Ga", 0.6663, 0.3294, 0.0013], ["Ga", 0.8269, 0.6601, 0.0028], ["Ga", 0.8397, 0.174, 0.9991], ["N", 0.173, 0.6687, 0.0151], ["N", 0.3362, 0.0033, 0.0136], ["N", 0.1662, 0.1691, 0.0137], ["N", 0.3297, 0.4996, 0.0135], ["N", 0.503, 0.8318, 0.0134], ["N", 0.5008, 0.3366, 0.0136], ["N", 0.6646, 0.667, 0.0161], ["N", 0.8358, 0.0048, 0.0134], ["N", 0.6688, 0.1646, 0.0138], ["N", 0.8302, 0.4969, 0.0151], ["N", 0.9975, 0.8301, 0.014], ["N", 0.9996, 0.3401, 0.0149], ["Ga", 0.1681, 0.6663, 0.0571], ["Ga", 0.3345, 0.0012, 0.0564], ["Ga", 0.167, 0.1676, 0.0564], ["Ga", 0.3323, 0.5002, 0.0563], ["Ga", 0.5001, 0.8326, 0.0562], ["Ga", 0.5, 0.334, 0.0564], ["Ga", 0.6659, 0.6668, 0.0577], ["Ga", 0.8335, 0.001, 0.0563], ["Ga", 0.6674, 0.1661, 0.0565], ["Ga", 0.8331, 0.4993, 0.0573], ["Ga", 0.9996, 0.8331, 0.057], ["Ga", 0.9998, 0.3341, 0.0568], ["N", 0.0, 0.5, 0.0707], ["N", 0.1667, 0.8333, 0.0707], ["N", 0.0, 0.0, 0.0707], ["N", 0.1667, 0.3333, 0.0707], ["N", 0.3333, 0.6667, 0.0707], ["N", 0.3333, 0.1667, 0.0707], ["N", 0.5, 0.5, 0.0707], ["N", 0.6667, 0.8333, 0.0707], ["N", 0.5, 0.0, 0.0707], ["N", 0.6667, 0.3333, 0.0707], ["N", 0.8333, 0.6667, 0.0707], ["N", 0.8333, 0.1667, 0.0707], ["Ga", 0.0, 0.5, 0.1135], ["Ga", 0.1667, 0.8333, 0.1135], ["Ga", 0.0, 0.0, 0.1135], ["Ga", 0.1667, 0.3333, 0.1135], ["Ga", 0.3333, 0.6667, 0.1135], ["Ga", 0.3333, 0.1667, 0.1135], ["Ga", 0.5, 0.5, 0.1135], ["Ga", 0.6667, 0.8333, 0.1135], ["Ga", 0.5, 0.0, 0.1135], ["Ga", 0.6667, 0.3333, 0.1135], ["Ga", 0.8333, 0.6667, 0.1135], ["Ga", 0.8333, 0.1667, 0.1135], ["N", 0.1667, 0.6667, 0.1275], ["N", 0.3333, 1.0, 0.1275], ["N", 0.1667, 0.1667, 0.1275], ["N", 0.3333, 0.5, 0.1275], ["N", 0.5, 0.8333, 0.1275], ["N", 0.5, 0.3333, 0.1275], ["N", 0.6667, 0.6667, 0.1275], ["N", 0.8333, 1.0, 0.1275], ["N", 0.6667, 0.1667, 0.1275], ["N", 0.8333, 0.5, 0.1275], ["N", 0.0, 0.8333, 0.1275], ["N", 1.0, 0.3333, 0.1275], ["Ga", 0.1667, 0.6667, 0.1703], ["Ga", 0.3333, 1.0, 0.1703], ["Ga", 0.1667, 0.1667, 0.1703], ["Ga", 0.3333, 0.5, 0.1703], ["Ga", 0.5, 0.8333, 0.1703], ["Ga", 0.5, 0.3333, 0.1703], ["Ga", 0.6667, 0.6667, 0.1703], ["Ga", 0.8333, 1.0, 0.1703], ["Ga", 0.6667, 0.1667, 0.1703], ["Ga", 0.8333, 0.5, 0.1703], ["Ga", 0.0, 0.8333, 0.1703], ["Ga", 1.0, 0.3333, 0.1703], ["N", 0.0, 0.5, 0.1843], ["N", 0.1667, 0.8333, 0.1843], ["N", 0.0, 0.0, 0.1843], ["N", 0.1667, 0.3333, 0.1843], ["N", 0.3333, 0.6667, 0.1843], ["N", 0.3333, 0.1667, 0.1843], ["N", 0.5, 0.5, 0.1843], ["N", 0.6667, 0.8333, 0.1843], ["N", 0.5, 0.0, 0.1843], ["N", 0.6667, 0.3333, 0.1843], ["N", 0.8333, 0.6667, 0.1843], ["N", 0.8333, 0.1667, 0.1843], ["Ga", 0.0, 0.5, 0.227], ["Ga", 0.1667, 0.8333, 0.227], ["Ga", 0.0, 0.0, 0.227], ["Ga", 0.1667, 0.3333, 0.227], ["Ga", 0.3333, 0.6667, 0.227], ["Ga", 0.3333, 0.1667, 0.227], ["Ga", 0.5, 0.5, 0.227], ["Ga", 0.6667, 0.8333, 0.227], ["Ga", 0.5, 0.0, 0.227], ["Ga", 0.6667, 0.3333, 0.227], ["Ga", 0.8333, 0.6667, 0.227], ["Ga", 0.8333, 0.1667, 0.227], ["N", 0.1667, 0.6667, 0.241], ["N", 0.3333, 1.0, 0.241], ["N", 0.1667, 0.1667, 0.241], ["N", 0.3333, 0.5, 0.241], ["N", 0.5, 0.8333, 0.241], ["N", 0.5, 0.3333, 0.241], ["N", 0.6667, 0.6667, 0.241], ["N", 0.8333, 1.0, 0.241], ["N", 0.6667, 0.1667, 0.241], ["N", 0.8333, 0.5, 0.241], ["N", 0.0, 0.8333, 0.241], ["N", 1.0, 0.3333, 0.241], ["H", 0.3333, 1.0, 0.2633], ["H", 0.1667, 0.1667, 0.2633], ["H", 0.3333, 0.5, 0.2633], ["H", 0.5, 0.8333, 0.2633], ["H", 0.6667, 0.6667, 0.2633], ["H", 0.6667, 0.1667, 0.2633], ["H", 0.8333, 0.5, 0.2633], ["H", 0.0, 0.8333, 0.2633], ["H", 1.0, 0.3333, 0.2633], ["O", 0.1336, 0.755, 0.8432], ["O", 0.8778, 0.8178, 0.9277], ["O", 0.2314, 0.0666, 0.7159], ["O", 0.1629, 0.307, 0.654], ["Hf", 0.6214, 0.1507, 0.929], ["O", 0.7681, 0.5837, 0.8531], ["Hf", 0.3475, 0.4638, 0.6847], ["B", 0.2281, 0.8362, 0.6709], ["O", 0.9309, 0.4676, 0.6524], ["O", 0.4976, 0.5245, 0.9605], ["O", 0.7746, 0.6378, 0.9628], ["O", 0.4901, 0.0975, 0.6458], ["O", 0.5734, 0.6604, 0.8996], ["O", 0.0266, 0.8257, 0.7918], ["Hf", 0.4683, 0.5913, 0.8535], ["O", 0.3677, 0.1184, 0.7664], ["B", 0.863, 0.192, 0.6811], ["Hf", 0.8445, 0.6618, 0.7157], ["O", 0.7489, 0.524, 0.7479], ["O", 0.318, 0.604, 0.6518], ["O", 0.405, 0.0315, 0.918], ["O", 0.4107, 0.7343, 0.7388], ["O", 0.0303, 0.2789, 0.7518], ["B", 0.8025, 0.0563, 0.8926], ["Hf", 0.317, 0.1528, 0.9184], ["O", 0.5371, 0.5009, 0.7684], ["O", 0.0074, 0.1043, 0.8322], ["Hf", 0.7766, 0.736, 0.8836], ["B", 0.9918, 0.3787, 0.7547], ["Hf", 0.3928, 0.0412, 0.7252], ["O", 0.2173, 0.992, 0.8606], ["O", 0.6811, 0.8051, 0.6514], ["O", 0.8027, 0.4751, 0.6942], ["B", 0.2308, 0.6202, 0.6704], ["O", 0.4895, 0.6089, 0.7105], ["O", 0.3525, 0.6802, 0.9572], ["B", 0.5656, 0.5822, 0.7927], ["O", 0.6844, 0.0323, 0.9074], ["O", 0.814, 0.2417, 0.7024], ["B", 0.2016, 0.17, 0.7231], ["Hf", 0.715, 0.31, 0.7274], ["O", 0.8705, 0.2181, 0.9592], ["O", 0.3131, 0.4706, 0.8842], ["O", 0.6955, 0.7029, 0.7973], ["O", 0.5448, 0.2747, 0.9093], ["O", 0.908, 0.5082, 0.8125], ["O", 0.5153, 0.9893, 0.9598], ["O", 0.2142, 0.5593, 0.6968], ["B", 0.7195, 0.8036, 0.8184], ["O", 0.6669, 0.7592, 0.8466], ["O", 0.7164, 0.8234, 0.9616], ["O", 0.1718, 0.6972, 0.6623], ["O", 0.6892, 0.2794, 0.8458], ["Hf", 0.0958, 0.908, 0.7546], ["O", 0.8026, 0.157, 0.6539], ["B", 0.0859, 0.6737, 0.9483], ["O", 0.5416, 0.3429, 0.7322], ["Hf", 0.9533, 0.6947, 0.8257], ["Hf", 0.332, 0.834, 0.9318], ["O", 0.8984, 0.1929, 0.8842], ["O", 0.8147, 0.6795, 0.6508], ["O", 0.1305, 0.6901, 0.9204], ["Hf", 0.4012, 0.5702, 0.9248], ["O", 0.77, 0.7584, 0.6934], ["O", 0.3388, 0.1827, 0.9597], ["O", 0.1306, 0.3492, 0.9606], ["B", 0.9839, 0.142, 0.7475], ["O", 0.377, 0.7056, 0.8505], ["Hf", 0.664, 0.3953, 0.873], ["O", 0.6801, 0.3268, 0.6537], ["O", 0.792, 0.9389, 0.8111], ["O", 0.1736, 0.8093, 0.9626], ["O", 0.9474, 0.8354, 0.8577], ["O", 0.2569, 0.2944, 0.7106], ["O", 0.9803, 0.1827, 0.6878], ["O", 0.9964, 0.5583, 0.9629], ["O", 0.2631, 0.8711, 0.7518], ["O", 0.8534, 0.1772, 0.8122], ["O", 0.1007, 0.0038, 0.9135], ["B", 0.7922, 0.8903, 0.7429], ["O", 0.089, 0.5159, 0.7523], ["B", 0.7529, 0.7489, 0.6641], ["Hf", 0.781, 0.3086, 0.8076], ["O", 0.0937, 0.1099, 0.7449], ["B", 0.6018, 0.4548, 0.7501], ["B", 0.3552, 0.365, 0.8855], ["O", 0.2456, 0.2241, 0.8826], ["B", 0.2196, 0.8708, 0.8589], ["O", 0.0425, 0.7418, 0.7249], ["B", 0.0015, 0.9446, 0.9348], ["B", 0.5051, 0.1719, 0.7717], ["B", 0.055, 0.1766, 0.6642], ["B", 0.5726, 0.1925, 0.6655], ["O", 0.7866, 0.3164, 0.903], ["O", 0.4617, 0.5466, 0.8122], ["O", 0.4017, 0.3787, 0.9177], ["O", 0.0109, 0.3612, 0.92], ["Hf", 0.2176, 0.6898, 0.7319], ["O", 0.465, 0.4571, 0.6538], ["O", 0.6517, 0.8094, 0.7399], ["O", 0.019, 0.9995, 0.9613], ["O", 0.4781, 0.4072, 0.8663], ["O", 0.5515, 0.1748, 0.6945], ["O", 0.8535, 0.3392, 0.7607], ["Hf", 0.6076, 0.4455, 0.9388], ["B", 0.7831, 0.7595, 0.9519], ["B", 0.5189, 0.7166, 0.7295], ["O", 0.7348, 0.5508, 0.9072], ["O", 0.5957, 0.2676, 0.7905], ["B", 0.004, 0.3095, 0.9476], ["O", 0.2019, 0.9132, 0.652], ["O", 0.8469, 0.9629, 0.8862], ["B", 0.3561, 0.7597, 0.8745], ["O", 0.3047, 0.8693, 0.6963], ["O", 0.0195, 0.0531, 0.6518], ["O", 0.8497, 0.0344, 0.7467], ["O", 0.3832, 0.728, 0.9026], ["O", 0.5722, 0.1272, 0.7498], ["B", 0.8134, 0.4287, 0.6669], ["Hf", 0.0656, 0.0429, 0.8668], ["B", 0.8852, 0.0778, 0.8192], ["O", 0.6558, 0.3155, 0.9606], ["O", 0.3174, 0.8589, 0.8763], ["O", 0.8819, 0.8357, 0.7433], ["B", 0.8987, 0.2962, 0.9014]]}, "definitions": "The barrier for holes is the channel's valence edge less the insulator's, and that for electrons is the insulator's conduction edge less the channel's. By our own rule, the glass's valence edge passes over one filled level for every 20 anions, which in oxides usually puts it 0.2 to 0.7 eV under the highest, and with nitrogen can put it further. Its conduction edge passes over up to as many empty levels that are spread over fewer than ten atoms.", "run_times": ["r²SCAN and HSE06 on the channel's crystal (4 atoms): 11 s on 16 vCPUs (Intel Xeon).", "melt, quench and vibrations of the glass with PET-MAD, 6 runs (116 atoms): 936 to 1,379 s each on 4 vCPUs (Intel Xeon).", "r²SCAN relaxation of the glass in the DFT code, 6 runs (116 atoms): 225 to 926 s each on 16 vCPUs (AMD EPYC).", "levels of the glass in the DFT code, once with HSE06 and twice with dielectric-dependent PBE0, 6 runs (116 atoms): 407 to 708 s each on 16 vCPUs (AMD EPYC, Intel Xeon).", "melt and quench of the insulator on the channel with PET-MAD, 10 runs (293 atoms): 593 to 2,355 s each on 16 vCPUs (AMD EPYC, Intel Xeon).", "r²SCAN relaxation of the stack in the DFT code, 10 runs (383 atoms): 440 to 1,163 s each on 16 vCPUs (AMD EPYC, Intel Xeon)."]}